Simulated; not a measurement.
{"material": "amorphous Fe₅₇B₂₀Nb₁₃Co₁₀", "nominal_atomic_percent": {"B": 20.0, "Co": 10.0, "Fe": 57.0, "Nb": 13.0}, "how_its_cells_were_made": "The learned potential PET-OMat-S 1.0 cooled 4 melts of about 100 atoms (starting temperature 3100 K) at 85 to 86 K/ps, with its pressure corrected to DFT's, to 45% of their starting temperature, and then to 300 K in a few ps. VASP, in r²SCAN at one k-point, with collinear spin from a ferromagnetic start, then relaxed each glass's atoms and volume at 0 K. So fast a quench leaves more disorder than a real glass has, and the composition may really crystallise or unmix.", "cell": "Number 2 of 4. One cell's values scatter about the glass's.", "atoms_in_the_cell": {"B": 21, "Co": 10, "Fe": 58, "Nb": 13}, "structure": {"method": "A learned potential's quench, relaxed in r²SCAN by VASP.", "cubic_cell_side_angstrom": 10.457, "positions_angstrom": {"B": [[5.6, 4.87, 7.48], [6.02, 8.77, 9.01], [5.69, 6.13, 0.52], [7.0, 9.65, 2.54], [6.41, 3.08, 3.21], [7.63, 2.27, 8.47], [2.12, 0.11, 1.89], [5.75, 2.35, 1.77], [4.2, 9.36, 5.52], [3.65, 0.25, 6.47], [8.07, 0.84, 7.62], [8.66, 7.13, 1.11], [0.53, 9.86, 9.0], [1.25, 2.4, 7.45], [7.87, 6.56, 7.19], [5.67, 8.5, 6.0], [7.58, 2.64, 6.72], [4.59, 5.33, 3.37], [1.44, 3.05, 0.04], [2.53, 7.52, 2.75], [8.52, 5.69, 4.58]], "Co": [[2.12, 9.79, 5.5], [0.76, 9.9, 0.48], [9.58, 2.53, 7.42], [4.25, 6.76, 1.78], [0.91, 9.46, 3.06], [1.08, 7.38, 9.72], [5.62, 9.25, 4.05], [9.65, 6.78, 8.12], [2.29, 1.29, 3.49], [10.11, 9.42, 5.08]], "Fe": [[8.87, 0.82, 3.33], [2.6, 9.25, 9.2], [9.44, 5.0, 6.5], [5.13, 9.07, 1.81], [9.49, 3.29, 10.44], [8.02, 2.73, 1.95], [6.64, 0.66, 1.05], [4.19, 0.81, 1.95], [2.56, 1.01, 0.03], [5.61, 2.91, 7.82], [9.67, 5.89, 10.3], [4.94, 5.07, 5.52], [2.99, 6.91, 8.53], [3.24, 9.35, 3.45], [4.49, 9.08, 7.68], [7.46, 5.07, 0.69], [5.35, 4.84, 9.45], [6.65, 4.95, 3.75], [9.48, 7.35, 5.84], [4.25, 0.87, 4.51], [6.52, 1.06, 3.5], [0.95, 3.81, 6.04], [9.46, 7.43, 3.51], [1.25, 6.15, 6.76], [0.89, 4.69, 1.13], [2.89, 3.0, 1.6], [5.35, 4.39, 1.64], [8.43, 0.92, 5.64], [9.92, 10.35, 7.35], [1.89, 0.48, 7.62], [2.86, 2.88, 8.84], [4.66, 10.04, 10.22], [1.48, 7.56, 4.61], [6.06, 2.8, 5.23], [2.71, 5.16, 5.01], [2.82, 8.71, 1.07], [5.69, 6.86, 7.58], [3.48, 7.3, 6.29], [4.7, 2.38, 10.35], [7.13, 8.97, 0.26], [0.24, 5.5, 4.42], [3.48, 4.85, 7.5], [7.84, 9.24, 4.52], [4.11, 0.96, 8.34], [4.72, 7.58, 10.01], [4.28, 3.24, 3.61], [6.96, 2.81, 10.31], [4.29, 7.23, 4.1], [9.45, 8.44, 9.83], [2.57, 5.43, 2.68], [1.44, 3.45, 3.63], [7.32, 6.92, 9.55], [7.0, 7.1, 5.25], [0.95, 8.46, 7.27], [7.15, 4.83, 6.12], [0.67, 7.23, 1.71], [6.39, 0.55, 8.98], [0.6, 1.64, 9.27]], "Nb": [[3.13, 5.11, 0.01], [7.7, 8.92, 7.47], [0.52, 1.38, 5.24], [3.37, 2.58, 6.13], [6.0, 0.48, 6.3], [0.28, 1.8, 1.81], [9.24, 5.04, 2.36], [8.87, 0.65, 9.82], [7.92, 4.55, 8.52], [0.68, 4.47, 8.68], [9.17, 9.36, 1.84], [8.78, 3.27, 4.57], [6.79, 7.18, 2.43]]}}, "density": {"method": "The volume that VASP's r²SCAN gave after the learned potential's quench.", "known_error": "Against 31 measured amorphous metals it was 3% high on average, and its root-mean-square error in a change was 9%.", "g_per_cm3": 7.64}}